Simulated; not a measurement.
{"formula": "Ni2Pd5", "space_group": "C2/c", "property": "electric field gradients and quadrupole couplings", "method": {"name": "r²SCAN", "program": "our DFT code", "known_error": "In our tests on 74 crystals, none a known magnet or with a U, 83 quadrupole couplings lay typically 10% from the measured ones, but small ones can be far off, and in four salts with nearly degenerate d orbitals Fe's Mössbauer splittings were mostly 1.6 to 3 times too large."}, "notes": ["The gradients are for atoms at rest. Vzz is the tensor's principal value of largest size. A coupling is the size of eQVzz/h, for the isotope's tabulated quadrupole moment Q (Stone, IAEA, INDC(NDS)-0833, 2021). A site's number counts its element's sites in the structure's order.", "The gradient at Ni is less sure than the known error says. In our repeats of gradients over 0.3 × 10²¹ V/m² that passed our other checks, our DFT code's and VASP's sizes differed by over a quarter at 17 of 48 sites of Ni and 12 of 44 of Ir, against 4% of all others.", "The gradients are those of the magnetic state, whose order, uneven filling of the orbitals or slight distortion can give a site a gradient or an asymmetry that the structure's symmetry forbids. Where it makes a site's atoms differ, the largest is given. An NQR line leaves out the hyperfine field of that order, which would split it.", "The remaining notes are on the crystal's structure and ground state.", "r²SCAN can give a metal moments that are too large, or that the real one lacks, and can choose the wrong order."], "caution": "Some of these results are doubtful; see the notes after them.", "structure": {"cell": {"a": 12.117, "b": 4.643, "c": 7.005, "beta": 94.46}, "sites": [["Ni", "8f", 0.0715, 0.1816, 0.1092], ["Pd", "4e", 0, 0.7089, 0.25], ["Pd", "8f", 0.1326, 0.3266, 0.4577], ["Pd", "8f", 0.2158, 0.1649, 0.822]], "relaxed_in": "r²SCAN", "starting_structure": "a calculated one from the Alexandria database"}, "values": {"sites": {"Ni": {"Vzz_1e21_V_per_m2": -2.53, "asymmetry": 0.1, "Vzz_axis": "at 86° to its shortest bond (to Pd)", "isotope": "61Ni", "quadrupole_coupling_size_MHz": 9.9, "highest_NQR_line_MHz": 4.96}, "Pd1": {"Vzz_1e21_V_per_m2": 2.8, "asymmetry": 0.47, "isotope": "105Pd", "quadrupole_coupling_size_MHz": 44.7, "highest_NQR_line_MHz": 12.9}, "Pd2": {"Vzz_1e21_V_per_m2": 2.75, "asymmetry": 0.44, "isotope": "105Pd", "quadrupole_coupling_size_MHz": 43.9, "highest_NQR_line_MHz": 12.7}, "Pd3": {"Vzz_1e21_V_per_m2": -0.9, "asymmetry": 0.11, "isotope": "105Pd", "quadrupole_coupling_size_MHz": 14.4, "highest_NQR_line_MHz": 4.32}}}, "ground_state": {"method": "r²SCAN", "program": "our DFT code", "energy_above_hull_meV_per_atom": 49, "magnetic_order": "ferromagnetic"}, "notes_on_the_results": {"notes": ["Among the atoms of Ni, Vzz lies along 2 different directions.", "By Löwdin's projections, Ni's d orbitals hold 8.62 electrons, and dxy + dx²−y² − (dxz + dyz)/2 − dz² is −0.08, with z along the axis of Vzz. These counts move charge from anions to cations, so they compare only between sites with like neighbours, and to about 0.03 electron. A positive imbalance makes Vzz more positive, but uneven p orbitals, which aren't counted, often outweigh it.", "The gradient at Pd1, Pd2 and Pd3 is what is left of large parts that cancel. In our repeats of gradients over 0.3 × 10²¹ V/m² that passed our other checks, our DFT code's and VASP's sizes differed by over a quarter at 3 of 36 sites of Pd and 12 of 55 of Pt.", "At Pd1, Pd2 and Pd3, a coarser mesh of k-points may change the gradient by up to a quarter, or by 0.04 × 10²¹ V/m² where it is small.", "The remaining notes are on the crystal's structure and ground state.", "Another structure of this formula, one from our own calculations in space group I4/mmm, lies 48 meV per atom below the crystal."]}, "run_times": {"this_property": ["Our DFT code, r²SCAN single point with electric field gradients, 2 runs (14 atoms, spin-polarised): 2.2 min (480 k-points) and 3.9 min (1,080 k-points) on 16 vCPUs (AMD EPYC).", "Our DFT code, r²SCAN single point (14 atoms, 480 k-points, spin-polarised): 2.5 min on 16 vCPUs (AMD EPYC).", "Together these used 2.3 vCPU-hours."]}}